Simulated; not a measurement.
{"formula": "USi2", "space_group": "P6/mmm", "property": "relaxed structure and formation energy", "method": {"name": "r²SCAN", "program": "dft", "known_error": "On compounds of Pa to Cm in our tests, with or without rVV10, it missed over 50 measured formation enthalpies by 0.07 to 0.08 eV per atom and 147 volumes by 2.2% on average."}, "notes": ["A learned potential took the relaxation's first steps, and DFT finished it. No distortion of lower symmetry was looked for, except any that an order of spins or orbitals brings, so the crystal may be unstable against one.", "The values with spin–orbit coupling rest on a further run, with no atom moved and the spins started along c. All the others leave it out. With Pa to Cm we haven't tested the coupling's effect on the formation energy, which can differ much between functionals.", "The hull is built from a list of measured and predicted phases of these elements, in the same method. Most of those were relaxed by a learned potential and then loosely by DFT, which in a few left the potential's cell as it was.", "In our tests the cohesive energies of Th to Cm missed by up to 1 eV per atom.", "The states at the Fermi level are averaged over about 0.1 eV.", "The formation energy is relative to α-U and diamond Si.", "A partly filled 5f shell has several states in r²SCAN, and a calculation can end in one that is up to 0.1 eV per atom above the lowest, with another gap and another ranking of the magnetic orders. In our tests, r²SCAN's volumes for metals with moments on uranium ran from 4% too small to 7% too large.", "The moments on uranium are the spins alone, without the orbital moment, which opposes the spin and is usually as large or larger. The real moments on uranium, and their order, may be quite different, and in many such metals they vanish.", "Uranium has no stable isotope, so this crystal is radioactive.", "DFT can miss strong correlation in the 5f bands of uranium, so the real states at the Fermi level may be quite different.", "r²SCAN can give a metal moments that are too large, or that the real one lacks, and can choose the wrong order."], "caution": "Some of these results are doubtful; see the notes after them.", "structure": {"cell": {"a": 4.017, "c": 3.986}, "sites": [["U", "1a", 0, 0, 0], ["Si", "2d", "1/3", "2/3", 0.5]], "relaxed_in": "r²SCAN", "before_relaxation": {"source": "a measured one from the Crystallography Open Database", "space_group": "P6/mmm", "cell": {"a": 4.028, "c": 3.852}, "sites": [["U", "1a", 0, 0, 0], ["Si", "2d", "1/3", "2/3", 0.5]]}}, "values": {"formation_energy_eV_per_atom": -0.427, "energy_above_hull_meV_per_atom": 0, "cohesive_energy_eV_per_atom": 5.36, "band_gap_eV": 0.0, "states_at_fermi_level_per_eV_per_atom": 0.69, "unenhanced_sommerfeld_coefficient_mJ_per_K2_per_mol_of_atoms": 1.63, "density_g_per_cm3": 8.77, "volume_Å3_per_atom": 18.57, "magnetic_order": "antiferromagnetic", "kind_of_order_is_decided_in_this_method": true, "net_moment_μB_per_formula_unit": 0.0, "formation_energy_with_spin_orbit_eV_per_atom": -0.444, "band_gap_with_spin_orbit_eV": 0.0, "states_at_fermi_level_with_spin_orbit_per_eV_per_atom": 0.69, "dimensions_of_bonding": 3, "is_polar": false, "nearest_neighbours_Å": {"Si–Si": 2.32, "U–Si": 3.06}, "neighbours": {"U": "12 Si at 3.06 Å", "Si": "3 Si at 2.32 Å and 6 U at 3.06 Å"}, "shortest_distances_of_other_pairs_Å": {"U–U": 3.99}, "lowest_mixture_of_other_formulas": [{"formula": "U3Si5", "space_group": "P-62m", "share_of_atoms": 0.667, "formation_energy_eV_per_atom": -0.441, "structure_is_from": "our own calculations"}, {"formula": "USi3", "space_group": "Pm-3m", "share_of_atoms": 0.333, "formation_energy_eV_per_atom": -0.307, "structure_is_from": "the Materials Project"}], "energy_above_that_mixture_meV_per_atom": -31}, "measured": ["Measured at an unlisted temperature: a = 4.028 Å and c = 3.852 Å (Brown and Norreys, Nature (London) 183, 673, 1959; COD 1539905). The relaxed volume is 2.9% larger.", "Measured: density 9.25 g/cm³ (β, hexagonal, X-ray).", "Measured: density 9.25 g/cm³ (β, hexagonal, X-ray density).", "Measured on USi2 (phase not stated): formation enthalpy -31.1 kcal/mol (298 K).", "Measured on USi2 (tetragonal, I41/amd): formation enthalpy -0.4481 eV/atom (298 K).", "Measured on USi2 (phase not stated): formation enthalpy -31 kcal/mol, or -0.448 eV/atom (298 K).", "Measured: volume 20.08 Å³/atom (diffraction)."], "notes_on_the_results": {"notes": ["Another structure of this formula, one from the Materials Project in space group I4_1/amd, lies 16 meV per atom above the crystal.", "The relaxed crystal is itself among the listed phases, one from the Materials Project, and the Materials Project or the COD lists a sample in its space group.", "In its magnetic order, a distortion strains the crystal by up to 0.4%, which is averaged out in the structure that is given."]}, "run_times": {"relaxation_and_ground_state": ["r²SCAN single point, 8 runs: from 4 s (3 atoms, 10×10×10 k-mesh, light settings) to 46 s (6 atoms, 500 k-points, spin-polarised, light settings) on 4 vCPUs (AMD EPYC), summing to 2.5 min.", "r²SCAN single point, 8 runs (spin-polarised): from 24 s (12 atoms, 360 k-points, light settings) to 6.2 min (12 atoms, 2,000 k-points) on 16 vCPUs (AMD EPYC), summing to 20 min.", "r²SCAN single point (12 atoms, 2,000 k-points, spin-polarised): 9.0 min on 32 vCPUs (AMD EPYC).", "r²SCAN relaxation, 2 runs (3 atoms, spin-polarised): 21 s (900 k-points, 5 steps) and 37 s (810 k-points, 6 steps) on 4 vCPUs (AMD EPYC).", "r²SCAN relaxation, 6 runs (spin-polarised): from 31 s (6 atoms, 336 k-points, 6 steps) to 9.2 min (12 atoms, 2,000 k-points, 5 steps) on 16 vCPUs, summing to 18 min.", "r²SCAN single point with band energies (12 atoms, 2,000 k-points, bands at 188 k-points, spin-polarised): 2.9 min on 16 vCPUs (AMD EPYC).", "r²SCAN single point with density of states (12 atoms, 108 k-points, 864-point k-mesh for the density of states, spin-polarised): 28 s on 16 vCPUs (AMD EPYC).", "r²SCAN+SOC single point with density of states (12 atoms, 108 k-points, 864-point k-mesh for the density of states): 3.8 min on 16 vCPUs (AMD EPYC).", "Together these used 17 vCPU-hours."]}}